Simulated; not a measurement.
{"formula": "(NH4)2S2O8", "space_group": "P2_1/c", "property": "orbital make-up of the electronic states", "method": {"name": "r²SCAN+rVV10, with Löwdin's projections of the states", "program": "our DFT code", "known_error": "In our tests on 61 crystals, our DFT code and VASP agreed within 0.05 eV on a centre and 1 point on a share nine times in ten, but another choice of orbitals often changes a share by 10 to 60% of itself, and typically moves a centre by 0.1 eV, or by 0.3 for an early metal's d and 0.7 for a metal's p."}, "notes": ["Our DFT code projects the states on free atoms' orbitals, made orthogonal by Löwdin's method, and our own script averages over energy, so counts and shares are approximate.", "A shell's centre is the mean energy of the middle 80% of its filled states, over all its element's atoms, and its marks are the means around their 10% and 90% points. Its count includes its share of the bonds, so a formally empty shell has one too.", "What a shell has below the lowest energy that is counted, as in the 2s bands of N, O and F, is left out, so its count can be short.", "Energies are from the valence-band top, and states are counted down to −12 eV. A shell may have gaps between its marks, so its centre is a mean and needn't be a level. Weight in a distant band can pull a mark far out, and the centre too.", "The shares of the highest filled and the lowest empty state are means over any states that are degenerate with them. Those within 0.3 eV can differ, since a flatter band nearby can outweigh that state.", "The rest of the states lies in shells that aren't named, such as most elements' outer s, or in no orbital, as between the atoms.", "The remaining notes are on the crystal's structure and ground state.", "In a crystal of molecules, the gap in r²SCAN+rVV10 was typically 35 to 45% narrower than by G₀W₀ in our tests."], "values": {"filled_shells": {"N 2p": {"electrons_per_atom": 4.2, "centre_eV": -6.58, "lower_mark_eV": -7.3, "upper_mark_eV": -4.8}, "H 1s": {"electrons_per_atom": 0.4, "centre_eV": -6.8, "lower_mark_eV": -7.5, "upper_mark_eV": -5.8}, "S 3p": {"electrons_per_atom": 1.3, "centre_eV": -5.82, "lower_mark_eV": -8.3, "upper_mark_eV": -3.1}, "O 2p": {"electrons_per_atom": 4.7, "centre_eV": -2.82, "lower_mark_eV": -7.1, "upper_mark_eV": -0.3}}, "shares_within_0.3_eV_of_the_valence_band_top_percent": {"O 2p": 98, "N 2p": 1, "the rest": 1}, "shares_within_0.3_eV_of_the_conduction_band_bottom_percent": {"O 2p": 84, "S 3p": 2, "the rest": 13}, "shares_of_the_highest_filled_state_percent": {"O 2p": 99, "N 2p": 1, "the rest": 1}, "shares_of_the_lowest_empty_state_percent": {"O 2p": 83, "S 3p": 2, "H 1s": 1, "the rest": 14}}, "structure": {"cell": {"a": 6.157, "b": 7.791, "c": 9.379, "beta": 126.75}, "sites": [["N", "4e", 0.0678, 0.1121, 0.3403], ["H", "4e", 0.0459, 0.7085, 0.2476], ["H", "4e", 0.0582, 0.5159, 0.1739], ["H", "4e", 0.1939, 0.0627, 0.3133], ["H", "4e", 0.1774, 0.1569, 0.4686], ["S", "4e", 0.4253, 0.6503, 0.6388], ["O", "4e", 0.2404, 0.5921, 0.6747], ["O", "4e", 0.291, 0.1602, 0.7073], ["O", "4e", 0.3369, 0.7045, 0.0203], ["O", "4e", 0.4087, 0.0193, 0.0253]], "relaxed_in": "r²SCAN+rVV10", "starting_structure": "a measured one from the Crystallography Open Database"}, "ground_state": {"method": "r²SCAN+rVV10", "program": "our DFT code", "energy_above_hull_meV_per_atom": 126, "magnetic_order": "none"}, "run_times": {"this_property": ["Our DFT code, r²SCAN+rVV10 single point with density of states (40 atoms, 4×4×4 k-mesh, 504-point k-mesh for the density of states): 78 s on 16 vCPUs (Intel Xeon)."]}}